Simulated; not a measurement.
{"property": "core-level binding energies and their shifts (XPS)", "surface": "bare wurtzite ZnO(10-10)", "species": "What this step leaves on the surface.", "step": "Dissociative adsorption, on bare wurtzite ZnO(10-10): MeOH dissociates at a bond to H", "equation": "MeOH → OMe* + H*", "notation": "A star marks what is bound to the surface.", "molecules": ["MeOH, methanol"], "structure_from": "r²SCAN+rVV10 in our DFT code relaxed it, after a search with a learned potential. In that functional the step's energy is -1.31 eV, where a negative one is downhill. That doesn't show that the step occurs, and the product may have lower forms.", "series": ["Core levels after a step on several surfaces: MeOH dissociates at a bond to H, changing the surface", "Core levels after a step on bare wurtzite ZnO(10-10): HY dissociates at a bond to H, changing the molecule HY"], "slab": "The slab was cut from the bulk crystal, with 4 bilayers, of which the lowest 2 are held. Its back is bare and relaxed. Here its cell has 64 Zn, 65 O, C and 4 H in all, on 1.34 nm², which makes 0.75 of the added species per nm².", "definition": "A binding energy is the energy that takes one electron out of that atom's core shell, with the other electrons relaxed and the nuclei held, as in the main line of an X-ray photoelectron spectrum (XPS). It counts from the clean face's vacuum level, with the substrate's own lines held where they are on the clean face, as spectra are aligned in practice. A measured spectrum counts from the sample's Fermi level, and so lies several eV lower, so it's the distances between the lines here, the substrate's included, that compare with one. A shift is this line less the other, so that a positive one is a higher binding energy. Its initial-state part is the change in the depth of the shell's Kohn–Sham level without a hole, and its final-state part is the rest, which is negative where the hole is better screened. Satellites, multiplets and vibrations are left out.", "method": "Plane-wave PAW DFT in VASP 6.6.1, in r²SCAN, HSE06 and PBEsol, all on that one structure, with a cutoff of 450 eV, real-space projectors, Gaussian smearing of 0.05 eV, the Γ point, and the Coulomb kernel cut off across the vacuum. The PAW files are Zn, O, C and H. Each energy is the difference of two self-consistent total energies, with and without the hole (ΔSCF). The hole is spherical and has no spin, and the rest of the core is frozen. The runs have no spin. The electron leaves the slab. Our own classical correction turns the thin slab, with a hole in every cell, into a thick solid with one hole. It treats the hole as a charge in a layered dielectric (after Komsa and Pasquarello, Phys. Rev. Lett. 110, 095505, 2013), whose permittivity is the slab's own answer to a field in r²SCAN. With a hole the bands' fillings are held, with few or no empty bands, so VASP's warnings of too few bands and of their order are expected. The energy is minimised until a step gains under 3 meV, or for at most 16 steps (twice, if those still gain over 30), in PBEsol from the ground state's orbitals, and then in each other functional from the last one's. That aims at the state which grows out of the ground state, though where the hole pulls an empty level down, electrons can drift into it. Charges are Bader's, from critic2, and count the hole's own. They're only a rough guide to a shift, since a hole makes its atom's basin swell, and the border between two atoms of one element moves easily. So a species' gain of Bader electrons overstates what the hole draws from the slab, most of all where its atom is bonded to the surface. A bond here is a distance within about 0.4 Å of the sum of two covalent radii.", "scale": "The calculation gives only differences, so each functional is made to match one measured line of each element, which no shift depends on: O 1s at 539.9 eV in H2O gas (as given by Ozaki et al., 2016); C 1s at 290.84 eV in CH4 gas (as given by Wang and Chong, 2025); Zn 2p3/2 at 1021.8 eV from the Fermi level in zinc (as given by the X-Ray Data Booklet), with HSE06 made to match r²SCAN on ZnMe2 gas instead. ", "known_errors": "Our lab check was on OH, water and small molecules on oxides, half of them on TiO₂. r²SCAN missed 14 measured shifts between two lines of one element in one sample by 0.30 eV on average, or 11% of their mean size (HSE06 by 0.31 eV and PBEsol by 0.29 eV), and by 1.1 at most, and had the right sign in 14 of the 14 of 0.2 eV or more. It missed 4 distances between lines of unlike elements by 0.34 eV on average, or 0.16% (HSE06 by 0.26 eV and PBEsol by 0.53 eV), and by 0.5 at most. That met our own marks. The scale of Zn is set in a metallic crystal, and carries over to other materials less well. On such scales r²SCAN's binding energies of gases were off from measurements by -0.1 to +0.1 eV for Sn, -1.2 to -0.3 eV for Ti, -1.1 to -0.3 eV for Cr, +0.3 to +0.4 eV for Fe and +0.2 to +0.9 eV for Co (at most 0.3%), and no other element was tested. A distance between such a line and another element's has that error too, and shifts between like compounds should be surer. On the molecules by which we chose the PAW files, r²SCAN's shifts differed on average from those of all-electron PySCF, whose whole core relaxes, by 0.03 eV for O (2%; 8 molecules; 0.05 eV in the final-state part alone), 0.05 eV for C (1%; 10 molecules; 0.03 eV in the final-state part alone) and 0.14 eV for Zn (6%; 3 molecules; 0.29 eV in the final-state part alone). In tests on a few insulators and semiconductors, a line moved by 0.03 eV on average and 0.16 at most with the holes twice as far apart, at the same coverage (21 holes, in PBEsol); by 0.03 eV on average and 0.10 at most with a thicker slab (9 holes, in PBEsol); by 0.01 eV on average and 0.08 at most with a finer k-mesh (15 holes, in PBEsol); by 0.03 eV on average and 0.13 at most with a cutoff of 600 eV and exact projectors (9 holes, in r²SCAN). Between our thin slabs of one compound, the distance of the substrate's own lines from each other varies by up to about 0.4 eV (0.7 in SrTiO₃). No shift of a surface species from a free molecule was checked against measurements, and such a one also has the error of the face's vacuum level. The lines are for this coverage, and include the field of the species in the other cells. In three PBEsol tests outside metals, a quarter of the coverage moved a line by 0.14 to 0.37 eV, or 14 to 27% of the species' change to the vacuum level. A line also depends on its structure: bonds 0.02 Å shorter moved one molecule's Hf 4f by 0.22 eV.", "substrate": {"about": "Its own lines are of a hole on one atom near the clean slab's middle, which is only 5 Å under its outermost atoms, moved by their initial-state shifts to the mean of that element's atoms there.", "binding_energy_eV": {"Zn 2p3/2": {"r²SCAN": 1026.1, "HSE06": 1026.16, "PBEsol": 1026.03}, "O 1s": {"r²SCAN": 535.47, "HSE06": 535.37, "PBEsol": 535.62}}, "electronic_permittivity_in_the_slab's_middle_in_r²SCAN": 4.6, "change_of_the_vacuum_level_from_the_clean_face's_in_r²SCAN_eV": -0.3}, "lines": [{"line": "O 1s", "atom": "O1", "which_is": "O in CH3O, bonded to C, and to 2 Zn of the surface", "atoms_like_it_with_itself": 1, "bond_lengths_ang": {"C": [1.42], "surface Zn": [1.95, 2.04]}, "height_over_the_clean_face's_outermost_heavy_atom_ang": 1.4, "binding_energy_eV": {"r²SCAN": 536.03, "HSE06": 535.97, "PBEsol": 536.18}, "shifts": [{"from": "the substrate's own line", "eV": {"r²SCAN": 0.56, "HSE06": 0.6, "PBEsol": 0.57}, "initial-state_part_in_r²SCAN_eV": -0.38, "final-state_part_in_r²SCAN_eV": 0.94}, {"from": "free MeOH's O bonded to H and C", "eV": {"r²SCAN": -3.08, "HSE06": -3.13, "PBEsol": -3.0}, "initial-state_part_in_r²SCAN_eV": -0.16, "final-state_part_in_r²SCAN_eV": -2.92}], "in_r²SCAN": {"bader_charge_without_and_with_the_hole_e": [-1.2, -0.72], "species'_gain_of_bader_electrons_with_the_hole": 0.31, "correction_for_the_hole's_images_already_included_eV": 2.62}}, {"line": "C 1s", "atom": "C2", "which_is": "C in CH3O, bonded to 3 H and O", "atoms_like_it_with_itself": 1, "bond_lengths_ang": {"H": [1.09, 1.09, 1.1], "O": [1.42]}, "height_over_the_clean_face's_outermost_heavy_atom_ang": 2.5, "binding_energy_eV": {"r²SCAN": 290.87, "HSE06": 290.91, "PBEsol": 290.79}, "shifts": [{"from": "free MeOH's C bonded to 3 H and O", "eV": {"r²SCAN": -1.64, "HSE06": -1.61, "PBEsol": -1.69}, "initial-state_part_in_r²SCAN_eV": -0.02, "final-state_part_in_r²SCAN_eV": -1.62}], "in_r²SCAN": {"bader_charge_without_and_with_the_hole_e": [0.54, -0.58], "species'_gain_of_bader_electrons_with_the_hole": 0.19, "correction_for_the_hole's_images_already_included_eV": 2.79}}, {"line": "Zn 2p3/2", "atom": "Zn3", "which_is": "surface Zn bonded to 3 O, and to O of the species", "atoms_like_it_with_itself": 1, "bond_lengths_ang": {"O": [1.91, 1.99, 2.03], "species O": [2.04]}, "height_over_the_clean_face's_outermost_heavy_atom_ang": 0.1, "binding_energy_eV": {"r²SCAN": 1026.19, "HSE06": 1026.26, "PBEsol": 1026.12}, "shifts": [{"from": "the substrate's own line", "eV": {"r²SCAN": 0.09, "HSE06": 0.1, "PBEsol": 0.09}, "initial-state_part_in_r²SCAN_eV": -0.12, "final-state_part_in_r²SCAN_eV": 0.21}], "in_r²SCAN": {"bader_charge_without_and_with_the_hole_e": [1.29, 1.86], "correction_for_the_hole's_images_already_included_eV": 2.39}}, {"line": "Zn 2p3/2", "atom": "Zn4", "which_is": "surface Zn bonded to 3 O, and to O of the species", "atoms_like_it_with_itself": 1, "bond_lengths_ang": {"O": [1.94, 1.96, 2.1], "species O": [1.95]}, "height_over_the_clean_face's_outermost_heavy_atom_ang": 0.0, "binding_energy_eV": {"r²SCAN": 1026.7, "HSE06": 1026.8, "PBEsol": 1026.6}, "shifts": [{"from": "the substrate's own line", "eV": {"r²SCAN": 0.6, "HSE06": 0.64, "PBEsol": 0.57}, "initial-state_part_in_r²SCAN_eV": 0.41, "final-state_part_in_r²SCAN_eV": 0.19}], "in_r²SCAN": {"bader_charge_without_and_with_the_hole_e": [1.3, 1.87], "correction_for_the_hole's_images_already_included_eV": 2.39}}, {"line": "O 1s", "atom": "O5", "which_is": "surface O bonded to H and 3 Zn", "atoms_like_it_with_itself": 1, "bond_lengths_ang": {"H": [0.97], "Zn": [2.01, 2.04, 2.1]}, "height_over_the_clean_face's_outermost_heavy_atom_ang": 0.0, "binding_energy_eV": {"r²SCAN": 537.53, "HSE06": 537.49, "PBEsol": 537.5}, "shifts": [{"from": "the substrate's own line", "eV": {"r²SCAN": 2.06, "HSE06": 2.12, "PBEsol": 1.89}, "initial-state_part_in_r²SCAN_eV": 0.96, "final-state_part_in_r²SCAN_eV": 1.1}], "in_r²SCAN": {"bader_charge_without_and_with_the_hole_e": [-1.3, -0.85], "correction_for_the_hole's_images_already_included_eV": 2.38}}], "agreement_of_the_functionals": {"shifts_whose_sign_they_agree_on": 5, "shifts_whose_sign_they_disagree_on": 0, "other_shifts_within_0.1_eV_of_zero_in_one_or_more": 1, "their_mean_span": "0.09 eV, or 7% of the shifts' mean size"}, "clean_face's_top_atoms'_binding_energies_in_r²SCAN_eV": ["O bonded to 3 Zn, 0.0 Å deep: 534.74", "Zn bonded to 3 O, 0.3 Å deep: 1026.92", "Zn bonded to 4 O, 0.8 Å deep: 1025.75", "O bonded to 4 Zn, 1.0 Å deep: 535.83"], "structure": {"about": "In Å, with z along the outward normal. The atoms with lines are numbered, and the rest of the species and the slab's nearest atoms follow.", "cell_ang": [[12.903, 0.0, 0.0], [0.0, 10.392, 0.0], [0.0, 0.0, 23.0]], "atoms": ["O1 0.00 0.00 0.00", "C2 0.04 -0.94 1.07", "Zn3 1.50 0.31 -1.35", "Zn4 -1.36 0.05 -1.40", "O5 -1.49 2.14 -1.44", "H -0.90 -0.93 1.63", "H 0.21 -1.96 0.70", "H 0.85 -0.67 1.76", "H -1.39 2.37 -0.51", "O 1.69 2.20 -1.41", "O -3.05 -0.34 -2.27", "O 0.12 -0.40 -2.60", "Zn -3.17 2.84 -2.30", "O 3.20 -0.37 -2.23", "Zn 0.20 2.78 -2.38", "O 1.68 -3.02 -1.42", "O -1.49 -2.89 -1.45", "Zn 0.15 -2.32 -2.32", "Zn -3.14 -2.32 -2.24", "O -3.12 2.19 -4.17", "Zn 3.31 2.77 -2.20", "O 0.07 -5.64 -2.39", "O -4.72 2.23 -1.39", "O 0.08 2.23 -4.25", "O -3.10 -5.59 -2.36", "Zn 3.29 -2.34 -2.19", "Zn -3.09 0.22 -4.21", "Zn 3.27 0.21 -4.17", "Zn 0.10 0.26 -4.38", "Zn 4.88 0.38 -1.73", "Zn -4.74 0.41 -1.73", "Zn -1.49 -4.69 -1.81"]}, "run_times": ["the ground state of a slab in VASP, in PBEsol and then r²SCAN and then HSE06, with its answer to a field (134 atoms): 3,617 s on 16 vCPUs (Intel Xeon).", "a core hole of a slab in VASP, in PBEsol and then r²SCAN and then HSE06, 5 runs (134 atoms): 2,034 to 3,466 s each on 16 vCPUs (AMD EPYC, Intel Xeon)."]}